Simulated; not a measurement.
{"formula": "Ba2CaB6O12", "space_group": "R-3", "property": "elastic stiffness", "method": {"name": "r²SCAN, from the stresses under strains of about 1% with the atoms relaxed, at 0 K", "program": "dft", "known_error": "In our tests of r²SCAN on semiconductors and insulators without moments, the bulk modulus was typically 6% from the measured one (167 crystals), and the shear modulus 4%, mostly too high (57)."}, "notes": ["The constants are the independent ones, in Voigt's notation, with x along a and y in the plane of a and b.", "The first three moduli are a polycrystal's, as Hill's means of Reuss's and Voigt's bounds, and they give the sound speeds and the Debye temperature. The hydrostatic bulk modulus is a single crystal's, in the limit of zero pressure. The minimum conductivity is Cahill's estimate of what vibrations alone would carry in the same solid fully disordered, at high temperature, and isn't the crystal's.", "An elastically stable crystal can still have unstable vibrations.", "The remaining notes are on the crystal's structure and ground state.", "The gap in r²SCAN is typically 20 to 30% too narrow, by our tests."], "caution": "Some of these results are doubtful; see the notes after them.", "structure": {"cell": {"a": 7.174, "c": 17.607}, "sites": [["Ba", "6c", 0, 0, 0.2084], ["Ca", "3a", 0, 0, 0], ["B", "18f", 0.0463, 0.218, 0.5839], ["O", "18f", 0.0008, 0.2499, 0.9131], ["O", "18f", 0.0443, 0.2104, 0.4142]], "relaxed_in": "r²SCAN", "starting_structure": "a measured one from the Crystallography Open Database"}, "values": {"bulk_modulus_GPa": 56.3, "shear_modulus_GPa": 26.0, "young_modulus_GPa": 67.6, "poisson_ratio": 0.3, "elastically_stable": true, "elastic_constants_GPa": {"C11": 158, "C12": 50.1, "C13": 28.7, "C33": 54.1, "C44": 12.2, "C14": -8.0, "C15": 0.5}, "density_g_per_cm3": 3.63, "hydrostatic_bulk_modulus_GPa": 47.7, "bulk_modulus_bounds_GPa": [47.7, 64.9], "shear_modulus_bounds_GPa": [18.9, 33.1], "universal_anisotropy_index": 4.1, "bulk_over_shear_modulus": 2.17, "young_moduli_along_x_y_z_GPa": [125, 125, 46.2], "linear_compressibilities_along_x_y_z_per_TPa": [2.65, 2.65, 15.7], "longitudinal_sound_speed_km_per_s": 5.01, "transverse_sound_speed_km_per_s": 2.68, "mean_sound_speed_km_per_s": 2.99, "debye_temperature_K": 384, "minimum_lattice_thermal_conductivity_W_per_m_K": 1.1}, "ground_state": {"method": "r²SCAN", "program": "dft", "energy_above_hull_meV_per_atom": 0, "magnetic_order": "none"}, "notes_on_the_results": {"notes": ["The crystal is so anisotropic that its polycrystal's moduli are only a rough guide."]}, "run_times": {"this_property": ["r²SCAN relaxation in a fixed cell for the elastic constants, 3 runs (21 atoms, 4×4×4 k-mesh): from 33 s (7 steps) to 68 s (8 steps) on 16 vCPUs, summing to 2.3 min.", "r²SCAN relaxation in a fixed cell for the elastic constants, 2 runs (21 atoms, 4×4×4 k-mesh): 4 s (3 steps) and 12 s (8 steps) on one H100 GPU.", "Together these used 37 vCPU-minutes and 16 s of an H100."]}}